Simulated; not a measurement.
{"formula": "C11H16O2S5", "space_group": "P2_1", "property": "band gap", "method": {"name": "HSE06, without phonons or spin–orbit coupling, but for the values that name the coupling", "program": "dft", "known_error": ""}, "notes": ["Coordinates of k are in the reciprocal axes of the conventional cell."], "structure": {"cell": {"a": 8.878, "b": 8.186, "c": 10.011, "beta": 96.89}, "sites": [["C", "2a", 0.0707, 0, 0.3465], ["C", "2a", 0.0897, 0.1257, 0.854], ["C", "2a", 0.1331, 0.7349, 0.071], ["C", "2a", 0.1864, 0.6921, 0.6098], ["C", "2a", 0.1893, 0.2808, 0.1781], ["C", "2a", 0.192, 0.1191, 0.3938], ["C", "2a", 0.2106, 0.2504, 0.9035], ["C", "2a", 0.2453, 0.2397, 0.3198], ["C", "2a", 0.2512, 0.6998, 0.9791], ["C", "2a", 0.2782, 0.6913, 0.7471], ["C", "2a", 0.4141, 0.2523, 0.5527], ["H", "2a", 0.0376, 0.1597, 0.7525], ["H", "2a", 0.0322, 0.0179, 0.2401], ["H", "2a", 0.0764, 0.2304, 0.1515], ["H", "2a", 0.079, 0.853, 0.0443], ["H", "2a", 0.1018, 0.7902, 0.6038], ["H", "2a", 0.115, 0.8757, 0.3598], ["H", "2a", 0.141, 0.005, 0.8473], ["H", "2a", 0.1633, 0.373, 0.9108], ["H", "2a", 0.1884, 0.7421, 0.175], ["H", "2a", 0.1826, 0.4128, 0.1636], ["H", "2a", 0.262, 0.7145, 0.533], ["H", "2a", 0.2946, 0.2574, 0.832], ["H", "2a", 0.3115, 0.5849, 1.0062], ["H", "2a", 0.3352, 0.7989, 0.9885], ["H", "2a", 0.3541, 0.5848, 0.759], ["H", "2a", 0.3493, 0.8017, 0.7587], ["O", "2a", 0.0244, 0.6066, 0.059], ["O", "2a", 0.1765, 0.6911, 0.8457], ["S", "2a", 0.0923, 0.5017, 0.5585], ["S", "2a", 0.2819, 0.099, 0.5566], ["S", "2a", 0.3171, 0.1977, 0.0641], ["S", "2a", 0.3954, 0.3526, 0.3997], ["S", "2a", 0.459, 0.7992, 0.318]], "relaxed_in": "r²SCAN+rVV10", "starting_structure": "a measured one from the Crystallography Open Database"}, "values": {"band_gap_eV": 3.21, "gap_type": "direct", "valence_top_at": "zone-boundary point k = (0.5, 0, −0.5)", "conduction_bottom_at": "zone-boundary point k = (0.5, 0, −0.5)", "least_direct_gap_eV": 3.21, "band_gap_with_spin_orbit_eV": 3.21}, "ground_state": {"method": "r²SCAN+rVV10", "program": "dft", "energy_above_hull_meV_per_atom": 176, "band_gap_eV": 2.49, "magnetic_order": "none"}, "notes_on_the_results": {"notes": ["The conduction bands are as low at the zone-boundary point k = (0.5, 0, 0), to within 0.01 eV.", "Spin–orbit coupling doesn't change the gap in r²SCAN on this structure, and so is taken not to change HSE06's.", "The remaining notes are on the crystal's structure and ground state.", "Its volume ends 6% smaller than in the measured structure from which it began. The calculation leaves out thermal and zero-point expansion."]}, "run_times": {"this_property": ["HSE06 single point with band energies (68 atoms, 18 k-points, bands at 8 k-points): 65 s on 32 vCPUs (Intel Xeon).", "r²SCAN single point, 2 runs (68 atoms): 8 s (18 k-points) and 19 s (54 k-points) on 16 vCPUs (AMD EPYC).", "r²SCAN single point with band energies, 4 runs (68 atoms, 18 k-points): from 31 s (bands at 20 k-points) to 70 s (bands at 37 k-points) on 16 vCPUs (Intel Xeon), summing to 3.0 min.", "r²SCAN+SOC single point with band energies (68 atoms, 18 k-points, with a search for the band edges over many further k-points): 2.1 min on 16 vCPUs (AMD EPYC).", "Together these used 2.0 vCPU-hours.", "Of these, the runs added for a study of the band edges with spin–orbit coupling (methods run: r²SCAN, r²SCAN+SOC) used 87 vCPU-minutes.", "A calculation may also rest on runs that weren't added for it."]}}